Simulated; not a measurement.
{"formula": "Sr2CaO3", "space_group": "P-3m1", "property": "spin–orbit splittings at the band edges", "method": {"name": "r²SCAN with spin–orbit coupling", "program": "dft", "known_error": "In our tests on 11 semiconductors with no atom heavier than tellurium, r²SCAN's split-off energies were typically 5% under the measured ones (in Carrier and Wei, arXiv:cond-mat/0403409), while its gaps are usually too narrow, and its spin splittings have had only one test against measurement (Sakano et al., arXiv:1205.3005)."}, "notes": ["The bands, and so the gap, were made self-consistent with spin–orbit coupling, with no atom moved.", "The crystal has an inversion, which with time reversal keeps every level twofold, so no band's spins are split.", "The remaining notes are on the crystal's structure and ground state.", "The gap in r²SCAN is typically 20 to 30% too narrow, by our tests."], "values": {"r²SCAN_gap_without_the_coupling_eV": 3.85, "r²SCAN_gap_with_the_coupling_eV": 3.84, "valence_top_at": "Γ", "conduction_bottom_at": "M", "valence_split_off_energy_eV": 0.054, "valence_spin_splitting_meV": 0, "valence_spin_splitting_coefficient_α_eV_Å": 0, "conduction_spin_splitting_meV": 0, "conduction_spin_splitting_coefficient_α_eV_Å": 0}, "structure": {"cell": {"a": 3.561, "c": 8.745}, "sites": [["Sr", "2d", "1/3", "2/3", 0.327], ["Ca", "1a", 0, 0, 0], ["O", "1b", 0, 0, 0.5], ["O", "2d", "1/3", "2/3", 0.8459]], "relaxed_in": "r²SCAN", "starting_structure": "a calculated one from the Open Quantum Materials Database"}, "ground_state": {"method": "r²SCAN", "program": "dft", "energy_above_hull_meV_per_atom": 25, "magnetic_order": "none"}, "notes_on_the_results": {"notes": ["Without the coupling, the valence edge at Γ has three levels within 23 meV. With it, the second pair of levels there lies 18 meV lower than the first, and the third 65 meV lower. That fits one threefold level which the crystal field has split, with a split-off energy of 54 meV, though the levels' orbitals weren't examined.", "Without the coupling, the conduction edge isn't a threefold level that lies clear of the other bands, so it gets no split-off energy."]}, "run_times": {"this_property": ["r²SCAN+SOC single point with band energies (6 atoms, 144 k-points, with a search for the band edges): 25 s on 16 vCPUs (Intel Xeon)."]}}